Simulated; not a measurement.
{"formula": "Tm3Ru2Ge3", "space_group": "Cmcm", "property": "relaxed structure and formation energy", "method": {"name": "r²SCAN", "program": "our DFT code", "known_error": "On compounds of trivalent lanthanides with 4f in the core in our tests, it missed measured volumes by 1.5% and five formation enthalpies by 0.1 eV per atom on average. Its competing phases and elements may have used one too. Put on one zero, their energies agreed within 0.13 meV per atom in nine of ten, but about one magnetic run in fifty ended in another state."}, "notes": ["A learned potential took the relaxation's first steps, and DFT finished it. No distortion of lower symmetry was looked for, except any that an order of spins or orbitals brings, so the crystal may be unstable against one.", "The hull is built from a list of measured and predicted phases of these elements, in the same method. Most of those were relaxed by a learned potential and then loosely by DFT, which in a few left the potential's cell as it was.", "The states at the Fermi level are averaged over about 0.1 eV.", "A label such as Tm1 counts that element's sites, in the structure's order.", "The formation energy is relative to hcp Tm (taken without spin, though weak 5d moments would lower it by about 25 meV per atom), hcp Ru and diamond Ge.", "Our list of phases has no other structure of this formula, so none was compared.", "Tm is calculated as trivalent, with its 4f electrons held in the core, so their moment and levels are left out. Its PAW file is pslibrary's, regenerated with an added f projector that was set by agreement with VASP.", "Holding 4f in the core leaves false steps in formation energy from one lanthanide to the next. The energy above the hull mostly cancels these steps. A frozen 4f shell overstates the lanthanides' contraction. In our r²SCAN tests against measured cells, insulators' volumes were typically 2% too large with Pr or Nd and 1 to 2% too small with Dy to Tm, against 0.5% too large with Y, La or Lu."], "structure": {"cell": {"a": 4.213, "b": 10.652, "c": 13.734}, "sites": [["Tm", "4c", 0, 0.148, 0.25], ["Tm", "8f", 0, 0.4214, 0.1125], ["Ru", "8f", 0, 0.2871, 0.5827], ["Ge", "4c", 0, 0.8384, 0.25], ["Ge", "8f", 0, 0.1152, 0.0407]], "relaxed_in": "r²SCAN", "before_relaxation": {"source": "a calculated one from the Materials Project", "space_group": "Cmcm", "cell": {"a": 4.215, "b": 10.655, "c": 13.729}, "sites": [["Tm", "4c", 0, 0.148, 0.25], ["Tm", "8f", 0, 0.4215, 0.1127], ["Ru", "8f", 0, 0.2871, 0.5826], ["Ge", "4c", 0, 0.8382, 0.25], ["Ge", "8f", 0, 0.1152, 0.0407]]}}, "values": {"formation_energy_eV_per_atom": -0.869, "energy_above_hull_meV_per_atom": 0, "band_gap_eV": 0.0, "states_at_fermi_level_per_eV_per_atom": 0.35, "unenhanced_sommerfeld_coefficient_mJ_per_K2_per_mol_of_atoms": 0.82, "density_g_per_cm3": 9.99, "volume_Å3_per_atom": 19.26, "magnetic_order_without_4f_moments": "none", "dimensions_of_bonding": 3, "is_polar": false, "nearest_neighbours_Å": {"Ru–Ge": 2.42, "Tm–Ge": 2.9}, "neighbours": {"Tm1": "5 Ge (2 at 2.90, 2 at 2.92 and 1 at 3.30 Å), 4 Ru at 3.19 Å and 6 Tm (2 at 3.47 and 4 at 3.72 Å)", "Tm2": "7 Ge at 2.96 to 3.41 Å, 4 Ru (1 at 3.04, 2 at 3.09 and 1 at 3.13 Å) and 5 Tm at 3.47 to 3.78 Å", "Ru": "4 Ge (2 at 2.42, 1 at 2.50 and 1 at 2.66 Å), 6 Tm at 3.04 to 3.19 Å and 2 Ru at 3.20 Å", "Ge1": "2 Ru at 2.66 Å (120° apart) and 7 Tm (2 at 2.92, 4 at 2.96 and 1 at 3.30 Å)", "Ge2": "3 Ru (2 at 2.42 and 1 at 2.50 Å), 1 Ge at 2.70 Å and 5 Tm (1 at 2.90, 2 at 3.00 and 2 at 3.11 Å) [1 more Tm at 3.41 Å]"}, "lowest_mixture_of_other_formulas": [{"formula": "Tm2RuGe2", "space_group": "C2/m", "share_of_atoms": 0.625, "formation_energy_eV_per_atom": -0.888, "structure_is_by_analogy": true}, {"formula": "TmRuGe", "space_group": "Pnma", "share_of_atoms": 0.375, "formation_energy_eV_per_atom": -0.804, "structure_is_from": "the Materials Project"}], "energy_above_that_mixture_meV_per_atom": -13}, "notes_on_the_results": {"notes": ["The relaxed crystal is itself among the listed phases, one from the Materials Project, and the Materials Project or the COD lists a sample in its space group.", "No lower state came from starting with parallel or opposed spins."]}, "run_times": {"relaxation_and_ground_state": ["The learned potential PET-OMat, first guess at the structure, which DFT may not use (16 atoms): 7 s on 4 vCPUs (AMD EPYC).", "Our DFT code, r²SCAN single point, 3 runs (16 atoms): from 16 s (120 k-points, light settings) to 34 s (40 k-points, spin-polarised) on 4 vCPUs (AMD EPYC), summing to 76 s.", "Our DFT code, r²SCAN single point, 9 runs: from 14 s (16 atoms, 120 k-points, spin-polarised, light settings) to 46 s (32 atoms, 90 k-points, spin-polarised, light settings) on 16 vCPUs (AMD EPYC), summing to 3.5 min.", "Our DFT code, r²SCAN relaxation (16 atoms, 180 k-points, 6 steps): 29 s on 16 vCPUs (AMD EPYC).", "Our DFT code, r²SCAN single point with band energies (16 atoms, 180 k-points, bands at 147 k-points): 23 s on 16 vCPUs (AMD EPYC).", "Together these used 76 vCPU-minutes."]}}